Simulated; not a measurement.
{"formula": "Sc3PtAl3Ge2", "space_group": "P-62m", "property": "electron–phonon coupling and superconductivity", "method": {"name": "Harmonic phonons and their coupling to the electrons by linear response in PBEsol, with spin–orbit coupling, and then the isotropic Eliashberg equations, with an assumed μ* of 0.13, the conventional value (arXiv:cond-mat/9604124), which we take at the phonons' root mean square energy", "program": "dft", "known_error": "In our tests on 11 heavy superconductors it gave 0.4 to 3.4 times the measured transition temperatures, and typically 0.8 times."}, "notes": ["The mesh of phonons stands for a supercell 12 Å wide. The electrons' smearing of 0.4 eV, with which the phonons were calculated, can hide a weak charge-density wave. For the sums over the Fermi surface, the phonons and their coupling were interpolated onto a much denser mesh.", "Spin fluctuations are left out, and if they are strong here they would lower the transition, or remove it.", "Our own script gets the gap at 0 K, which is Δ and not 2Δ, from the isotropic transition by Mitrović's fit, the coherence length from that gap, and the penetration depth from λ and the plasma energy, as means over directions for a crystal without defects.", "It's in PBEsol since we don't run r²SCAN's linear response with spin–orbit coupling."], "caution": "Some of these results are doubtful; see the notes after them.", "values": {"electron_phonon_coupling_lambda": 0.48, "lambda_by_the_element_that_moves": {"Sc": 0.15, "Pt": 0.1, "Al": 0.12, "Ge": 0.11}, "three_lowest_branches_share_of_lambda_percent": 23, "most_strongly_coupled_share_of_the_zone_that_gives_half_of_lambda_percent": 45, "superconducting_temperature_K": 1.2, "superconducting_temperature_at_other_mu_star_K": {"0.10": 2.2, "0.16": 0.58}, "superconducting_temperature_anisotropic_K": 1.8, "superconducting_temperature_by_mcmillans_formula_K": 1.4, "superconducting_temperature_by_allen_and_dynes_formula_K": 1.4, "superconducting_gap_meV": 0.18, "gap_spread_percent": 88, "london_penetration_depth_nm": 79, "coherence_length_nm": 270, "sommerfeld_coefficient_with_phonon_enhancement_mJ_per_K2_per_mol_of_formula_units": 16, "states_of_both_spins_at_fermi_level_per_eV_per_atom": 0.5, "plasma_energy_eV": 3.0, "root_mean_square_fermi_speed_1e6_m_per_s": 0.35, "coupling_weighted_logarithmic_mean_phonon_energy_meV": 19, "coupling_weighted_root_mean_square_phonon_energy_meV": 24, "lambda_times_mean_square_phonon_energy_meV2": 270, "phonon_energy_below_which_half_of_lambda_lies_meV": 23, "highest_phonon_energy_meV": 47}, "structure": {"cell": {"a": 6.688, "c": 4.063}, "sites": [["Sc", "3f", 0.4163, 0, 0], ["Pt", "1a", 0, 0, 0], ["Al", "3g", 0.7612, 0, 0.5], ["Ge", "2d", "1/3", "2/3", 0.5]], "relaxed_in": "r²SCAN", "starting_structure": "a calculated one from the Open Quantum Materials Database"}, "ground_state": {"method": "r²SCAN", "program": "dft", "energy_above_hull_meV_per_atom": 0, "magnetic_order": "none"}, "notes_on_the_results": {"notes": ["The values aren't for the structure given, but for the one to which it relaxes again in PBEsol without spin–orbit coupling, where its volume is 1.6% smaller.", "The density of states is averaged over much less than 0.1 eV, and a mean over that range differs from it.", "The anisotropic transition temperature is from equations that let the gap vary over the Fermi surface, and follow the density of states away from the Fermi level. At a quarter of that temperature, the middle 90% of the states at the Fermi level have gaps of 0.13 to 0.34 meV, a spread of 88% of their mean.", "With an eighth of the points on the mesh for the Fermi surface, λ comes out within 1%, and the transition within 0.1 K. The full mesh's density of states is within 3% of the converged one. The phonons' own mesh wasn't refined. At q = (0, 0, 0.5) and q = (0.5, 0, 0.5) in the reciprocal axes of the cell that is given, where a distortion would double the primitive cell, the phonons are merely interpolated, so an instability there could be missed."]}, "run_times": {"this_property": ["PBEsol single point, 2 runs (9 atoms): 8 s (768 k-points) and 10 s (96 k-points) on 4 vCPUs.", "PBEsol relaxation (9 atoms, 324 k-points, 5 steps): 9 s on 4 vCPUs (AMD EPYC 9R45).", "PBEsol+SOC DFPT electron–phonon coupling with its ground state, Boltzmann resistivity and Eliashberg equations (9 atoms, 324 k-points, 12-point q-mesh, 6,144-point fine k- and q-mesh): 38 min on 60 vCPUs (Intel Xeon).", "Together these used 38 vCPU-hours."]}}